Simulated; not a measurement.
{"formula": "TmOI", "space_group": "P4/nmm", "property": "point defect", "of": {"defect": "N on O's site"}, "method": {"name": "HSE06 supercell at one k-point, with the atoms held where r²SCAN+rVV10 left them after a search in PBEsol, and corrected for its size", "program": "VASP 6.6.1, with our DFT code for the band gap and the permittivities, and pydefect 0.10.1 for the correction", "known_error": "Only two deep acceptors' levels were checked, which were 0.06 and 0.13 eV deeper than measured; it binds localised holes less deeply than our study in r²SCAN, by up to 2 eV in the widest gaps."}, "notes": ["Charges from +1 to −1 were calculated, in a supercell of 48 atoms whose images lie 10.9 Å apart. There, at one mean-value k-point, away from Γ, VASP relaxed eight defect structures with PBEsol, and then, with r²SCAN+rVV10, the best at each charge that the defect held. A relaxation stops, often at its first step in the second functional, once it is predicted to gain under 4 meV more in the first or 8 meV in the second, and that gain is counted. One that runs out of steps may have up to 50 meV left. The size correction (after Kumagai and Oba) uses a static permittivity of 5.8 to 15.6 by axis.", "Only the nearest neighbours are listed, so longer bonds may be left out.", "The remaining notes are on the crystal's structure and ground state.", "Tm is calculated as trivalent, with its 4f electrons held in the core, so their moment and levels are left out. Its PAW file is pslibrary's, regenerated with an added f projector that was set by agreement with VASP.", "Tm's empty 4f level may really lie below the conduction band, and narrow the gap.", "The gap in r²SCAN+rVV10 is usually too narrow, unless a real 4f level lies inside it.", "With spin–orbit coupling a gap in r²SCAN+rVV10 is usually too narrow, so it needn't be nearer the real one than the gap without.", "The ground state's values with spin–orbit coupling are our DFT code's without it, plus the changes that VASP finds in r²SCAN, since our DFT code can't add it with our PAW files that hold 4f electrons in the core."], "caution": "Some of these results are doubtful; see the notes after them.", "values": {"host_band_gap_eV": 4.27, "stable_charges": null, "transition_levels": [{"charges": "+1/0", "above_valence_band_eV": null, "below_conduction_band_eV": null}, {"charges": "0/-1", "above_valence_band_eV": null, "below_conduction_band_eV": null}]}, "structure": {"origin_choice": 2, "cell": {"a": 3.85, "c": 9.156}, "sites": [["Tm", "2c", 0.25, 0.25, 0.1155], ["O", "2a", 0.75, 0.25, 0], ["I", "2c", 0.25, 0.25, 0.6786]], "relaxed_in": "r²SCAN+rVV10", "starting_structure": "a measured one from the Crystallography Open Database"}, "ground_state": {"method": "r²SCAN+rVV10", "program": "our DFT code", "energy_above_hull_meV_per_atom": 0, "magnetic_order_without_4f_moments": "none"}, "notes_on_the_results": {"notes": ["VASP then ran HSE06 on three of the defect's structures and on the perfect cell, with the atoms held. Those are the states that were stable in r²SCAN or might become so, and the hybrid hasn't tested any other charge. The valence-band top is the perfect cell's highest level, moved by r²SCAN's step from its k-point to the true top, and the gap of 4.3 eV is HSE06's by our DFT code. These values leave out spin–orbit coupling, which narrows the ground state's gap by 0.22 eV. The 4f electrons of Tm are held in the core, so any band edge, level or trapping that they would bring is left out.", "As the Fermi level rises through the gap, the defect's charge seems to go from +1 to 0, then −1. (+1/0) isn't settled: at a charge of 0, the study in r²SCAN, with self-interaction taken out, traps its hole, and the hybrid binds it less than that study does, and by under 0.6 eV if at all, on a structure from that study. The charge of +1 may not be stable at all, since the state at a charge of 0 may lie lower. (0/−1) isn't settled: at a charge of 0, the study in r²SCAN, with self-interaction taken out, traps its hole, and the hybrid binds it less than that study does, and by under 0.6 eV if at all, on a structure from that study. Whatever that state's energy, the charges +1 and −1 cross 0.39 eV above the valence-band top and 3.89 eV below the conduction-band bottom, so the acceptor level is at least that deep.", "Counting from the valence-band top, the study from r²SCAN+rVV10's energies, in the same gap, has (0/−1) at 0.82 eV. That study's energy at a charge of 0 isn't plain r²SCAN's, whose self-interaction tends to spread a carrier. The trapped hole's energy is taken from its orbital, as calculated in the same structure without that carrier.", "At a charge of −1, it has 4 Tm at 2.15 Å, where O had 4 Tm at 2.20 Å. At a charge of +1, it has 1 I at 2.14 Å and 3 Tm at 2.25 to 2.33 Å, where O had 4 Tm at 2.20 Å (of which 1 Tm is now 2.86 Å away), and lies 0.8 Å off the site.", "With self-interaction taken out, the study in r²SCAN traps a hole 0.82 eV from the valence-band top, at a charge of 0. Methods can differ by half an eV or more on such a carrier, even on one structure.", "These further numbers aren't settled. A state at a charge of 0 isn't counted, since a carrier is bound less than in r²SCAN with its self-interaction taken out. If it is counted, then by HSE06's own states, at +1, 0 and −1, (+1/0) lies 0.30 eV above the valence-band top, and (0/−1) lies 0.47 eV above the valence-band top.", "No starting structure put a second hole into the first one's distortion, so a state with two may lie lower than any here, which would deepen its level or add one.", "HSE06 often makes so wide a gap too narrow, by a few tenths of an eV or, in the widest, by over 2 eV, so levels may lie further from one edge or both than is given, and one just inside the true gap may be missed.", "The remaining notes are on the crystal's structure and ground state.", "Learned potentials relaxed some other structures of this formula and put them higher, and DFT didn't calculate them, so one may still be lower.", "The ground state's band edges weren't searched for again with spin–orbit coupling, so its gap with that may be too wide."]}, "run_times": {"this_property": ["Our DFT code, r²SCAN single point, 2 runs (6 atoms): 8 s (294 k-points) and 10 s (72 k-points) on 4 vCPUs (Intel Xeon).", "Our DFT code, r²SCAN single point with band energies, 3 runs (6 atoms): from 6 s (72 k-points, bands at 13 k-points) to 8 s (72 k-points, bands at 65 k-points) on 4 vCPUs (Intel Xeon), summing to 20 s.", "Our DFT code, HSE06 single point with band energies (6 atoms, 36 k-points, bands at 1 k-point): 10 s on 16 vCPUs (AMD EPYC).", "Our DFT code, r²SCAN DFPT Γ-point phonons, permittivity and Born charges with their ground state (6 atoms, 72 k-points, 480-point k-mesh for the field's response in a reduced basis, 1,536-point k-mesh for the sum of the electric susceptibility): 11 min on 4 vCPUs (Intel Xeon).", "pydefect, finite-size charge corrections, 13 runs: 1 to 3 s each on 4 vCPUs, summing to 24 s.", "Its runs, timed or not, include those on the perfect crystal, and the semilocal search for the defect's structures."]}}